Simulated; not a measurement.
{"formula": "CuCrO2", "space_group": "P6_3/mmc", "property": "altermagnetism and spin splitting", "method": {"name": "r²SCAN+U (U = 1 eV on Cr)", "program": "dft", "known_error": "Its classing of a given order agreed with a second analysis for all 137 antiferromagnets in our tests, so it is as sure as the calculated order and structure."}, "notes": ["These values belong to the calculated collinear order, which may well not be the real one, and another order would have others.", "The remaining notes are on the crystal's structure and ground state.", "In our tests on oxides, the gap in r²SCAN with a U missed measured ones by 0.5 eV on average, and was about as often too wide as too narrow.", "r²SCAN+U can choose the wrong magnetic order, or give one to a crystal that really has none."], "caution": "The crystal's structure or ground state is in some doubt; see the notes after the results.", "values": {"is_altermagnet": false, "largest_spin_moment_within_a_sphere_μB": 2.44, "best_other_order_less_best_altermagnet_meV_per_magnetic_atom": -1.1}, "measured": ["Measured on CuCrO2 (R-3m): ordered moment 2.8 μB (for Cr, give or take 0.2, the largest moment of an elliptical helix, at 5 K, by neutron diffraction, on a single crystal).", "Measured on CrCuO2 (R-3m): ordered moment 2.8 μB (single crystal, for Cr, 5 K, neutron diffraction)."], "structure": {"cell": {"a": 2.972, "c": 11.398}, "sites": [["Cu", "2c", "1/3", "2/3", 0.25], ["Cr", "2a", 0, 0, 0], ["O", "4f", "1/3", "2/3", 0.0888]], "relaxed_in": "r²SCAN+U (U = 1 eV on Cr)", "starting_structure": "a measured one from the Crystallography Open Database"}, "ground_state": {"method": "r²SCAN+U", "program": "dft", "energy_above_hull_meV_per_atom": 0, "magnetic_order": "antiferromagnetic"}, "notes_on_the_results": {"notes": ["In the calculated order, spins are opposed in 2/3 of the Cr–Cr pairs at 2.97 Å. The real crystal's pattern can be another.", "It isn't an altermagnet, since a translation takes one spin's atoms to the other's, which makes the two spins' bands the same at every k-point. Of the orders that were searched, the best altermagnet lies 1.1 meV per Cr higher. That compares the best order of each sort on the structure and k-points of the search's rougher runs, and so leaves out what each gains by relaxing.", "The remaining notes are on the crystal's structure and ground state.", "In its magnetic order, a distortion strains the crystal by up to 0.3% and shifts atoms by up to 0.02 Å, which is averaged out in the structure that is given."]}}